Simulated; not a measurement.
{"formula": "Ba2AgO2F2", "space_group": "I4/mmm", "property": "electric field gradients and quadrupole couplings", "method": {"name": "r²SCAN", "program": "dft", "known_error": "In our tests on 74 crystals, 83 quadrupole couplings of various elements lay typically 10% from the measured ones, and within 25% four times in five, though small ones can be far off."}, "notes": ["The gradients are for atoms at rest. Vzz is the tensor's principal value of largest size. A coupling is the size of eQVzz/h, for the isotope's tabulated quadrupole moment Q (Stone, IAEA, INDC(NDS)-0833, 2021)."], "caution": "Some of these results are doubtful; see the notes after them.", "values": {"sites": {"Ag": {"Vzz_1e21_V_per_m2": 11.3, "asymmetry": 0.0}, "Ba": {"Vzz_1e21_V_per_m2": -5.07, "asymmetry": 0.0, "isotope": "137Ba", "quadrupole_coupling_size_MHz": 29.0, "highest_NQR_line_MHz": 14.5}, "O": {"Vzz_1e21_V_per_m2": 16.7, "asymmetry": 0.16, "Vzz_axis": "at right angles to c (towards a neighbouring Ag)", "isotope": "17O", "quadrupole_coupling_size_MHz": 10.3, "highest_NQR_line_MHz": 3.09}, "F": {"Vzz_1e21_V_per_m2": 0.7, "asymmetry": 0.0}}}, "structure": {"cell": {"a": 4.294, "c": 13.651}, "sites": [["Ag", "2a", 0, 0, 0], ["Ba", "4e", 0, 0, 0.3651], ["O", "4c", 0, 0.5, 0], ["F", "4d", 0, 0.5, 0.25]], "relaxed_in": "r²SCAN", "starting_structure": "a calculated one, made by putting other elements into a structure from the Materials Project or the Crystallography Open Database and relaxing it with the learned potential PET-OMat"}, "ground_state": {"method": "r²SCAN", "program": "dft", "energy_above_hull_meV_per_atom": 10, "magnetic_order": "none"}, "notes_on_the_results": {"notes": ["By Löwdin's projections, O's p orbital along the axis of Vzz holds 1.42 electrons, and the two across it 1.78 each on average. These counts move charge from anions to cations, so they compare only between sites with like neighbours, and to about 0.03 electron. In our tests such counts followed large changes of a gradient, but not always those of about 10%.", "At Ag, Ba and F, a coarser mesh of k-points may change the gradient by up to a quarter, or by 0.04 × 10²¹ V/m² where it is small.", "The remaining notes are on the crystal's structure and ground state.", "By the formula's charges, there are holes on its Ag or its anions, which r²SCAN may spread too far. So the real crystal may have moments or a gap, as most other salts with such holes do in our calculations."]}, "run_times": {"this_property": ["r²SCAN single point with electric field gradients (7 atoms, 3,200 k-points): 8 s on 16 vCPUs (AMD EPYC).", "r²SCAN single point with electric field gradients (7 atoms, 1,728 k-points): 20 s on 4 vCPUs (AMD EPYC).", "r²SCAN single point (7 atoms, 800 k-points): 12 s on 4 vCPUs (AMD EPYC).", "Together these used 4.3 vCPU-minutes."]}}